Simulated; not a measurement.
{"formula": "Na4Pa3TaN8", "space_group": "R-3m", "property": "electric field gradients and quadrupole couplings", "method": {"name": "r²SCAN", "program": "dft", "known_error": "In our tests on 74 crystals, 83 quadrupole couplings of various elements lay typically 10% from the measured ones, and within 25% four times in five, though small ones can be far off."}, "notes": ["The gradients are for atoms at rest. Vzz is the tensor's principal value of largest size. A coupling is the size of eQVzz/h, for the isotope's tabulated quadrupole moment Q (Stone, IAEA, INDC(NDS)-0833, 2021). A site's number counts its element's sites in the structure's order. The gradients are calculated with harder PAW data than usual, which can change the gradients at elements other than Pa by about a tenth.", "Spin–orbit coupling is left out, which can move the gradients at and beside Pa and Ta. In our tests it moved some heavy elements' by next to nothing, and Bi's in Bi₂Se₃ by over half.", "The remaining notes are on the crystal's structure and ground state.", "Few compounds of Pa have been made, so a missing competing phase is likelier than usual.", "The gap in r²SCAN is typically 20 to 30% too narrow, by our tests.", "With spin–orbit coupling a gap in r²SCAN is usually too narrow, so it needn't be nearer the real one than the gap without."], "caution": "Some of these results are doubtful; see the notes after them.", "values": {"sites": {"Na1": {"Vzz_1e21_V_per_m2": -0.3, "asymmetry": 0.0, "isotope": "23Na", "quadrupole_coupling_size_MHz": 0.744, "highest_NQR_line_MHz": 0.372}, "Na2": {"Vzz_1e21_V_per_m2": -0.82, "asymmetry": 0.05, "isotope": "23Na", "quadrupole_coupling_size_MHz": 2.07, "highest_NQR_line_MHz": 1.03}, "Pa": {"Vzz_1e21_V_per_m2": 74.0, "asymmetry": 0.09, "Vzz_axis": "at 69° to its shortest bond (to N)"}, "Ta": {"Vzz_1e21_V_per_m2": 13.8, "asymmetry": 0.0, "isotope": "181Ta", "quadrupole_coupling_size_MHz": 1059, "highest_NQR_line_MHz": 227}, "N1": {"Vzz_1e21_V_per_m2": 2.5, "asymmetry": 0.0, "isotope": "14N", "quadrupole_coupling_size_MHz": 1.23, "highest_NQR_line_MHz": 0.926}, "N2": {"Vzz_1e21_V_per_m2": -1.65, "asymmetry": 0.91, "isotope": "14N", "quadrupole_coupling_size_MHz": 0.814, "highest_NQR_line_MHz": 0.796}}}, "structure": {"cell": {"a": 6.911, "c": 16.937}, "sites": [["Na", "3a", 0, 0, 0], ["Na", "9e", 0.5, 0, 0], ["Pa", "9d", 0.5, 0, 0.5], ["Ta", "3b", 0, 0, 0.5], ["N", "6c", 0, 0, 0.2296], ["N", "18h", 0.1579, 0.8421, 0.5623]], "relaxed_in": "r²SCAN", "starting_structure": "a calculated one from the Alexandria database"}, "ground_state": {"method": "r²SCAN", "program": "dft", "energy_above_hull_meV_per_atom": 44, "magnetic_order": "none"}, "notes_on_the_results": {"notes": ["Among the atoms of Pa, Vzz lies along 3 different directions.", "Where the asymmetry is near 1, Vzz's sign and axis say little."]}, "run_times": {"this_property": ["r²SCAN single point with electric field gradients (16 atoms, 6×6×6 k-mesh, 800 eV cutoff): 2.4 min on 4 vCPUs (Intel Xeon)."]}}